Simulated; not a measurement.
{"formula": "CsPbBiI6", "space_group": "P312", "property": "refractive index and optical absorption", "method": {"name": "r²SCAN with spin–orbit coupling, by independent particles, with the shift that would give HSE06's gap without the coupling, and without excitons, local fields or phonons", "program": "dft", "known_error": "In our tests it missed 15 measured gaps of compounds of Tl, Pb or Bi by 0.4 eV on average, mostly too low, and eight refractive indices were 4% too high."}, "notes": ["Each transition is smeared by 0.1 eV, which limits how well an onset is placed.", "In our tests on five halides of Tl or Pb, HSE06's gap with the coupling was 0.4 to 1.0 eV narrower than the measured one.", "The remaining notes are on the crystal's structure and ground state.", "Without spin–orbit coupling, the gap in r²SCAN+rVV10 of a compound of Pb, Bi or Po can be far wider than the real one, as it is in PbTe and Bi₂Te₃.", "With spin–orbit coupling a gap in r²SCAN+rVV10 is usually too narrow, so it needn't be nearer the real one than the gap without."], "values": {"refractive_index_at_long_wavelengths": 2.28, "electronic_permittivity": 5.19, "refractive_index_at_589_nm": 2.63, "refractive_index_at_589_nm_by_polarisation": {"across c": 2.67, "along c": 2.55}, "birefringence_at_long_wavelengths": 0.029, "birefringence_at_589_nm": 0.118, "abbe_number": null, "onset_of_direct_absorption_at_1_per_μm_eV": 2.32, "onset_above_band_gap_eV": 0.13, "onset_of_direct_absorption_at_10_per_μm_eV": 2.57, "direct_absorption_at_589_nm_per_μm": 0, "efficiency_of_an_ideal_solar_cell_0.5_μm_thick_by_direct_absorption_percent": 14.9}, "structure": {"cell": {"a": 8.166, "c": 7.883}, "sites": [["Cs", "1a", 0, 0, 0], ["Pb", "1d", "1/3", "2/3", 0.5], ["Bi", "1f", "2/3", "1/3", 0.5], ["I", "6l", 0.3893, 0.0122, 0.7373]], "relaxed_in": "r²SCAN+rVV10", "starting_structure": "a calculated one from the Alexandria database"}, "ground_state": {"method": "r²SCAN+rVV10", "program": "dft", "energy_above_hull_meV_per_atom": 57, "magnetic_order": "none"}, "notes_on_the_results": {"notes": ["Every transition is moved up by 0.39 eV, which without the coupling would make the least direct gap 3.27 eV, as in HSE06. The coupling narrows r²SCAN's least direct gap by 0.98 eV, to 1.90 eV, which the shift makes 2.29 eV. It narrows r²SCAN's band gap by 1.05 eV, and the same change turns the 3.25 eV in HSE06 into 2.19 eV.", "The polarisations' onsets lie close together: their spread, from where one reaches 1 per μm to where all do, is 0.08 eV.", "Up to 9 eV, the mean ε₂, smoothed by 0.1 eV, has peaks of 5.4 at 2.8 eV, 5.1 at 3.6 eV and 5.6 at 4.4 eV.", "The mean index rises by 0.6529 from 656 to 486 nm, for an Abbe number of 2.5, which doesn't count, since the crystal absorbs at or near those wavelengths.", "Sunlight (AM1.5G) offers 10.8 mA/cm² above the band gap of 2.19 eV, of which a film 500 nm thick on a mirror, with no reflection at its front, absorbs 8.6 by direct transitions. With only the radiative loss of a perfect absorber with that gap, a film's efficiency would be 14.9%.", "Without the coupling, by the same functional and shift, absorption would reach 1 per μm at 3.40 eV, which is 0.15 eV above its band gap of 3.25 eV; the index at 589 nm would be 2.35; the Abbe number would be 9.2; a film's efficiency would be 1.8%."]}, "run_times": {"this_property": ["r²SCAN single point, 2 runs (9 atoms): 12 s (3×3×3 k-mesh) and 22 s (96 k-points) on 4 vCPUs (Intel Xeon).", "r²SCAN single point with band energies, 2 runs (9 atoms, 3×3×3 k-mesh): 35 s (bands at 40 k-points) and 43 s (bands at 39 k-points) on 4 vCPUs (Intel Xeon).", "r²SCAN single point with band energies (9 atoms, 3×3×3 k-mesh, bands at 75 k-points): 11 s on 16 vCPUs (AMD EPYC).", "HSE06 single point with band energies (9 atoms, 3×3×3 k-mesh, bands at 6 k-points): 91 s on 16 vCPUs (Intel Xeon).", "r²SCAN+SOC single point with band energies (9 atoms, 3×3×3 k-mesh, with a search for the band edges over many further k-points): 29 s on 16 vCPUs (Intel Xeon).", "r²SCAN+SOC single point with independent-particle optics (9 atoms, 4×4×4 k-mesh, 12×12×12 k-mesh for the optics, 288 bands): 46 min on 16 vCPUs (Intel Xeon).", "r²SCAN single point with independent-particle optics (9 atoms, 4×4×4 k-mesh, 12×12×12 k-mesh for the optics, 144 bands): 2.5 min on 16 vCPUs (Intel Xeon).", "r²SCAN single point with independent-particle optics (9 atoms, 4×4×4 k-mesh, 144 bands, k·p interpolation between the k-points): 85 s on 4 vCPUs (Intel Xeon).", "Together these used 14 vCPU-hours."]}}